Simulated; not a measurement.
{"formula": "PuCu2P2", "space_group": "P-3m1", "property": "relaxed structure and formation energy", "method": {"name": "r²SCAN", "program": "dft", "known_error": "On compounds of Pa to Cm in our tests, with or without rVV10, it missed over 50 measured formation enthalpies by 0.07 to 0.08 eV per atom and 147 volumes by 2.2% on average."}, "notes": ["A learned potential took the relaxation's first steps, and DFT finished it. No distortion of lower symmetry was looked for, except any that an order of spins or orbitals brings, so the crystal may be unstable against one.", "The values with spin–orbit coupling rest on a further run, with no atom moved and the spins started along c. All the others leave it out. With Pa to Cm we haven't tested the coupling's effect on the formation energy against measurement, and it can differ much between functionals and between programs.", "The hull is built from a list of measured and predicted phases of these elements, in the same method. Most of those were relaxed by a learned potential and then loosely by DFT, which in a few left the potential's cell as it was.", "In our tests the cohesive energies of 22 transition metals missed by 0.4 eV per atom on average, and a compound carries its elements' errors in proportion.", "In our tests the cohesive energies of Th to Cm missed by up to 1 eV per atom.", "The density takes Pu's mass number as 244.", "The states at the Fermi level are averaged over about 0.1 eV.", "Our list of phases has no other structure of this formula, so none was compared.", "A partly filled 5f shell has several states in r²SCAN, and a calculation can end in one that is up to 0.1 eV per atom above the lowest, with another gap and another ranking of the magnetic orders. In our tests, r²SCAN's volumes for metals with moments on plutonium ran from 6% too small to 10% too large.", "The moments on plutonium are the spins alone, without the orbital moment, which opposes the spin and is usually as large or larger. The real moments on plutonium, and their order, may be quite different, and in many such metals they vanish. With five 5f electrons plutonium's real moment is about 1 μB at most, and with six it is zero, so a larger spin here doesn't mean a larger real moment.", "Plutonium has no stable isotope, so this crystal is radioactive.", "DFT can miss strong correlation in the 5f bands of plutonium, so the real states at the Fermi level may be quite different.", "r²SCAN can give a metal moments that are too large, or that the real one lacks, and can choose the wrong order."], "caution": "Some of these results are doubtful; see the notes after them.", "structure": {"cell": {"a": 3.918, "c": 6.38}, "sites": [["Pu", "1a", 0, 0, 0], ["Cu", "2d", "1/3", "2/3", 0.369], ["P", "2d", "1/3", "2/3", 0.7379]], "relaxed_in": "r²SCAN", "before_relaxation": {"source": "a calculated one from the Alexandria database", "space_group": "P-3m1", "cell": {"a": 3.918, "c": 6.343}, "sites": [["Pu", "1a", 0, 0, 0], ["Cu", "2d", "1/3", "2/3", 0.3701], ["P", "2d", "1/3", "2/3", 0.7459]]}}, "values": {"formation_energy_eV_per_atom": -0.756, "energy_above_hull_meV_per_atom": 0, "cohesive_energy_eV_per_atom": 4.32, "band_gap_eV": 0.0, "states_at_fermi_level_per_eV_per_atom": 0.46, "unenhanced_sommerfeld_coefficient_mJ_per_K2_per_mol_of_atoms": 1.07, "density_g_per_cm3": 8.48, "volume_Å3_per_atom": 16.96, "magnetic_order": "antiferromagnetic", "kind_of_order_is_decided_in_this_method": true, "net_moment_μB_per_formula_unit": 0.0, "formation_energy_with_spin_orbit_eV_per_atom": -0.762, "band_gap_with_spin_orbit_eV": 0.0, "states_at_fermi_level_with_spin_orbit_per_eV_per_atom": 0.85, "dimensions_of_bonding": 3, "is_polar": false, "nearest_neighbours_Å": {"Cu–P": 2.35, "Pu–P": 2.81}, "neighbours": {"Pu": "6 P at 2.81 Å and 6 Cu at 3.26 Å [PuP₆ octahedron]", "Cu": "4 P (1 at 2.35 and 3 at 2.36 Å), 3 Cu at 2.81 Å and 3 Pu at 3.26 Å [CuP₄ tetrahedron]", "P": "4 Cu (1 at 2.35 and 3 at 2.36 Å) and 3 Pu at 2.81 Å"}, "shortest_distances_of_other_pairs_Å": {"Pu–Pu": 3.92}, "lowest_mixture_of_other_formulas": [{"formula": "PuCuP2", "space_group": "I4/mmm", "share_of_atoms": 0.8, "formation_energy_eV_per_atom": -0.868, "structure_is_by_analogy": true}, {"formula": "Cu", "share_of_atoms": 0.2}], "energy_above_that_mixture_meV_per_atom": -62}, "notes_on_the_results": {"notes": ["Through its 6 P, Pu shares edges with 6 Pu and 6 Cu, and corners with 12 Cu. Through its 4 P, Cu shares edges with 3 Pu and 3 Cu, and corners with 6 Pu and 6 Cu (Cu–P–Cu 112°).", "The formation energy is relative to distorted δ-Pu (not its usual form, antiferromagnetic in r²SCAN, unlike the real metal), fcc Cu and black P (measured enthalpies usually start from red P or else from white P, which lies higher).", "The relaxed crystal is itself among the listed phases, one built by analogy with a form of UCu₂P₂.", "In its magnetic order, a distortion shifts atoms by up to 0.03 Å, which is averaged out in the structure that is given.", "Spin–orbit coupling's change in the states at the Fermi level is so large that it may come from a sharp peak in the density of states, and is then unreliable."]}, "run_times": {"relaxation_and_ground_state": ["The learned potential PET-OMat, first guess at the structure, which DFT may not use (5 atoms): 9 s on 4 vCPUs (Intel Xeon).", "r²SCAN single point, 5 runs (spin-polarised): from 31 s (5 atoms, 600 k-points, light settings) to 5.1 min (5 atoms, 1,352 k-points) on 4 vCPUs (Intel Xeon), summing to 8.7 min.", "r²SCAN single point, 9 runs (spin-polarised): from 60 s (10 atoms, 300 k-points, light settings) to 12 min (10 atoms, 512 k-points) on 16 vCPUs, summing to 52 min.", "r²SCAN relaxation, 4 runs (spin-polarised, 7 steps): from 1.9 min (5 atoms, 576 k-points) to 25 min (10 atoms, 216 k-points) on 16 vCPUs (Intel Xeon), summing to 35 min.", "r²SCAN relaxation (10 atoms, 512 k-points, spin-polarised, 7 steps): 25 min on 32 vCPUs (Intel Xeon).", "r²SCAN relaxation, with its SCF unconverged (10 atoms, 512 k-points, spin-polarised): 6.2 min on 16 vCPUs (Intel Xeon).", "r²SCAN single point with band energies (10 atoms, 512 k-points, bands at 361 k-points, spin-polarised): 5.5 min on 16 vCPUs (Intel Xeon).", "r²SCAN single point with density of states (10 atoms, 128 k-points, 1,024-point k-mesh for the density of states, spin-polarised): 34 s on 16 vCPUs (Intel Xeon).", "r²SCAN+SOC single point with density of states (10 atoms, 128 k-points, 1,024-point k-mesh for the density of states): 15 min on 16 vCPUs (Intel Xeon).", "Together these used 44 vCPU-hours."]}}